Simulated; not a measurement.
{"formula": "Ag3NbS4", "space_group": "P-43m", "property": "point defect", "of": {"defect": "P on S's site"}, "method": {"name": "r²SCAN+rVV10 supercell at one k-point, searched from several starting structures in PBEsol, corrected for its size, and set against HSE06's band edges", "program": "VASP 6.6.1, with our DFT code for the band edges and the permittivity, and pydefect 0.10.1 for the correction", "known_error": "Twenty-four acceptors' levels were 0.26 eV from measured ones on average, and mostly too deep; formation energies were 0.5 eV off for Schottky and Frenkel pairs, nearly all in halides, and a like calculation of neutral oxygen vacancies was 0.8 eV off."}, "notes": ["Charges from +1 to −1 were calculated, in a supercell of 48 atoms whose images lie 10.4 Å apart. There, at one mean-value k-point, away from Γ, VASP relaxed nine defect structures with PBEsol, and then, with r²SCAN+rVV10, the best at each charge that the defect held. A relaxation stops, often at its first step in the second functional, once it is predicted to gain under 4 meV more in the first or 8 meV in the second, and that gain is counted. One that runs out of steps may have up to 50 meV left. The size correction (after Kumagai and Oba) uses a static permittivity of 5.2.", "The remaining notes are on the crystal's structure and ground state.", "r²SCAN+rVV10 puts Cu's and Ag's filled d levels too high, so such a compound's gap is typically 0.6 to 1.1 eV too narrow, and can close."], "caution": "Some of these results are doubtful; see the notes after them.", "structure": {"cell": {"a": 5.988}, "sites": [["Ag", "3c", 0, 0.5, 0.5], ["Nb", "1b", 0.5, 0.5, 0.5], ["S", "4e", 0.2741, 0.2741, 0.2741]], "relaxed_in": "r²SCAN+rVV10", "starting_structure": "a calculated one, made by putting other elements into a structure from the Materials Project or the Crystallography Open Database and relaxing it with the learned potential PET-OMat"}, "values": {"host_band_gap_eV": 2.56, "stable_charges": [0, -1], "transition_levels": [{"charges": "0/-1", "above_valence_band_eV": 1.01, "below_conduction_band_eV": 1.54}], "formation_energy_with_fermi_level_at_valence_band_top_eV": {"0": 2.72, "-1": 3.73}, "formation_energy_with_fermi_level_in_mid_gap_eV": 2.46, "growth_for_these_energies": {"favours_the_defect": "most", "chemical_potentials_from_elements_at_0_K_eV": {"P": -1.11, "S": -0.26}, "in_equilibrium_with": ["the phases into which the crystal would decompose, in its place", "solid Ag₂S from the Materials Project", "solid AgNbS₃ (structure by analogy)", "solid AgNbS₂ from OQMD", "solid Ag₇PS₆ from the Materials Project"]}, "unpaired_electrons": {"0": 1, "-1": 0}, "capture_of_a_carrier": {"charge_before": 0, "captures": "electron", "zero_phonon_line_eV": 1.54, "relaxation_energy_eV": 0.07, "mean_phonon_energy_meV": null, "huang_rhys_factor": null, "classical_barrier_to_nonradiative_capture_eV": null, "emission_peak_if_radiative_eV": 1.48, "emission_width_at_300_K_eV": 0.14}}, "ground_state": {"method": "r²SCAN+rVV10", "program": "our DFT code", "energy_above_hull_meV_per_atom": 41, "magnetic_order": "none"}, "notes_on_the_results": {"notes": ["Aligned by the mean electrostatic potential, HSE06's valence-band top lies 0.41 eV below r²SCAN+rVV10's, and its conduction-band bottom 0.31 eV above r²SCAN+rVV10's, whose gap is 1.84 eV with the supercell's settings. Unless it is said below, a deep level stays put while those edges move, so its depth changes by that edge's shift.", "No positive state was found to be stable in the gap (though the crossing (+1/0) lies only 0.13 eV inside the valence band).", "At a charge of −1, it has 1 Nb at 2.40 Å and 3 Ag at 2.45 Å, where S had 1 Nb at 2.34 Å and 3 Ag at 2.52 Å. At a charge of 0, with one unpaired electron and 48% of the atoms' spin on one P, two Ag and one S, it has 1 Nb at 2.41 Å and 3 Ag at 2.43 to 2.48 Å, where S had 1 Nb at 2.34 Å and 3 Ag at 2.52 Å.", "These energies put the crystal 41 meV per atom above its competing phases of other formulas, so it is taken as level with them, which narrows the chemical potentials' range or fixes them.", "At a charge of 0 the defect can capture an electron from the conduction-band bottom, which frees 1.54 eV. The atoms then move, by 1.7 amu^½ Å in mass-weighted distance, and give 0.07 eV to phonons, so the emission peaks at 1.48 eV. Of that relaxation, 0.02 eV is the correction for the cell's size, mostly for the ions' polarisation beyond it. The motion and its forces are only those within the cell. They relax too little within the cell for the phonons' energy to be told from noise, but by a classical estimate the band is 0.14 eV wide at half its height at 300 K. As it came, that energy is 35 meV, for a Huang–Rhys factor of 2.0, which is only for information. The two states' parabolas cross 7.8 eV up, which is the classical barrier to capture without light. Any error in HSE06's gap passes into these energies. With so little relaxation the barrier can't be told from noise either. In our tests in GaN, this method's emission peaks were 0.15 to 0.9 eV too low.", "These further numbers aren't settled. At a charge of 0 the search for a trapped hole found one that is bound by 1.02 eV, but only 16% of it lies on its leading atom. The distortion that traps the hole costs 0.08 eV, so that its light would peak at 1.45 eV.", "These numbers aren't settled, and are only for information. With the Fermi level at the valence-band top, the formation energy came out at 2.85 eV at a charge of +1.", "Only the nearest neighbours are listed, so longer bonds may be left out. HSE06 often makes so wide a gap too narrow, by a few tenths of an eV or, in the widest, by over 2 eV, so levels may lie further from one edge or both than is given, and one just inside the true gap may be missed. The edges' error also passes into the formation energies of charged states, and of those with a shallow or localised carrier."]}, "run_times": {"this_property": ["Our DFT code, r²SCAN single point, 2 runs (8 atoms): 8 s (54 k-points) and 12 s (256 k-points) on 4 vCPUs (AMD EPYC).", "Our DFT code, r²SCAN single point with band energies, 2 runs (8 atoms, 54 k-points): 11 s (bands at 19 k-points) and 13 s (bands at 13 k-points) on 4 vCPUs (AMD EPYC).", "Our DFT code, HSE06 single point with band energies (8 atoms, 54 k-points, bands at 2 k-points): 43 s on 16 vCPUs (AMD EPYC).", "Our DFT code, r²SCAN single point with band energies (8 atoms, 5×5×5 k-mesh, bands at 4 k-points): 6 s on 4 vCPUs (Intel Xeon).", "Our DFT code, r²SCAN DFPT Γ-point phonons, permittivity and Born charges with their ground state (8 atoms, 5×5×5 k-mesh, further k-points of its own for the field's response): 26 s on 16 vCPUs (AMD EPYC).", "pydefect, finite-size charge corrections, 16 runs: 2 to 3 s each on 4 vCPUs (AMD EPYC), summing to 44 s.", "Its runs, timed or not, include those on the perfect crystal, and any on an element, but not those behind its hull of competing phases."]}}